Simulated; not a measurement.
{"formula": "Mg4Au5Sb", "space_group": "P4/mmm", "property": "orbital make-up of the electronic states", "method": {"name": "r²SCAN, with Löwdin's projections of the states", "program": "our DFT code", "known_error": "In our tests on 61 crystals, our DFT code and VASP agreed within 0.05 eV on a centre and 1 point on a share nine times in ten, but another choice of orbitals often changes a share by 10 to 60% of itself, and typically moves a centre by 0.1 eV, or by 0.3 for an early metal's d and 0.7 for a metal's p."}, "notes": ["Our DFT code projects the states on free atoms' orbitals, made orthogonal by Löwdin's method, and our own script averages over energy, so counts and shares are approximate.", "A shell's centre is the mean energy of the middle 80% of its filled states, over all its element's atoms, and its marks are the means around their 10% and 90% points. Its count includes its share of the bonds, so a formally empty shell has one too.", "Energies are from the Fermi level, and states are counted down to −12 eV, or −17 for Sb 5s and Sb 5p. A shell may have gaps between its marks, so its centre is a mean and needn't be a level. Weight in a distant band can pull a mark far out, and the centre too.", "Densities of states are of both spins, and are converged to about 5%, except beside narrow peaks and in dips. Those at the Fermi level are averaged over about 0.1 eV, so beside a steep edge they take in its tail.", "These states are calculated without spin–orbit coupling, which would split Au 5d and Sb 5p."], "caution": "Some of these results are doubtful; see the notes after them.", "values": {"filled_shells": {"Au 5d": {"electrons_per_atom": 9.8, "centre_eV": -4.99, "lower_mark_eV": -6.1, "upper_mark_eV": -3.8}, "Sb 5s": {"electrons_per_atom": 1.9, "centre_eV": -9.17, "lower_mark_eV": -11.8, "upper_mark_eV": -2.9}, "Sb 5p": {"electrons_per_atom": 3.5, "centre_eV": -3.7, "lower_mark_eV": -7.6, "upper_mark_eV": -0.6}}, "states_at_the_fermi_level_per_eV_per_atom": 0.27, "mean_states_per_eV_per_atom_in_ranges_from_the_fermi_level": {"−1.5 to 0 eV": 0.29, "−0.3 to 0 eV": 0.29, "0 to 0.3 eV": 0.28, "0 to 1.5 eV": 0.29}, "shares_at_the_fermi_level_percent": {"Sb 5p": 18, "Au 5d": 9, "Sb 5s": 2, "the rest": 71}, "states_at_the_fermi_level_per_eV_per_atom_of_its_element": {"Au 5d": 0.048, "Sb 5s": 0.045, "Sb 5p": 0.48}}, "structure": {"cell": {"a": 3.324, "c": 16.742}, "sites": [["Mg", "2g", 0, 0, 0.0958], ["Mg", "2g", 0, 0, 0.2873], ["Au", "1c", 0.5, 0.5, 0], ["Au", "2h", 0.5, 0.5, 0.1925], ["Au", "2h", 0.5, 0.5, 0.3769], ["Sb", "1b", 0, 0, 0.5]], "relaxed_in": "r²SCAN", "starting_structure": "a calculated one from the Alexandria database"}, "ground_state": {"method": "r²SCAN", "program": "our DFT code", "energy_above_hull_meV_per_atom": 88, "magnetic_order": "none"}, "notes_on_the_results": {"notes": ["Within 1.5 eV of the Fermi level the density of states, per eV and atom and averaged over about 0.1 eV, is highest (0.36) at +0.50 eV. Within 1.5 eV of the Fermi level it is lowest (0.24) at +1.15 eV.", "The rest of the states lies in shells that aren't named, such as most elements' outer s, or in no orbital, as between the atoms. At the Fermi level it is so large that the named shells are a poor description. Most metals' empty p shells aren't projected on, so their neighbours' counts and shares take in part of that weight."]}, "run_times": {"this_property": ["Our DFT code, r²SCAN single point with density of states (10 atoms, 363 k-points, 1,600-point k-mesh for the density of states): 17 s on 16 vCPUs (AMD EPYC)."]}}